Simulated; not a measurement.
{"formula": "Sc7Rh2Se2", "space_group": "Imm2", "property": "relaxed structure and formation energy", "method": {"name": "r²SCAN", "program": "dft", "known_error": "On alloys and other crystals with few anions or none in our tests, it missed measured formation enthalpies by 0.05 eV per atom and volumes by 1.5% on average. Its competing phases and elements may have used any of our builds. Put on one zero, their energies agreed within 0.13 meV per atom in nine of ten, but about one magnetic run in fifty ended in another state."}, "notes": ["A learned potential took the relaxation's first steps, and DFT finished it. No distortion of lower symmetry was looked for, except any that an order of spins or orbitals brings, so the crystal may be unstable against one.", "The hull is built from a list of measured and predicted phases of these elements, in the same method. Most of those were relaxed by a learned potential and then loosely by DFT, which in a few left the potential's cell as it was.", "In our tests the cohesive energies of 22 transition metals missed by 0.4 eV per atom on average, and a compound carries its elements' errors in proportion.", "The states at the Fermi level are averaged over about 0.1 eV.", "A label such as Sc1 counts that element's sites, in the structure's order.", "The formation energy is relative to hcp Sc (ferromagnetic in r²SCAN, unlike the real metal; the moments lower that metal by about 40 meV per Sc atom), fcc Rh and trigonal Se.", "Our list of phases has no other structure of this formula, so none was compared."], "structure": {"cell": {"a": 3.655, "b": 14.118, "c": 8.634}, "sites": [["Sc", "2a", 0, 0, 0], ["Sc", "4d", 0, 0.1235, 0.4091], ["Sc", "4d", 0, 0.3182, 0.6261], ["Sc", "4d", 0, 0.3607, 0.2552], ["Rh", "4d", 0, 0.2383, 0.9331], ["Se", "2a", 0, 0, 0.6584], ["Se", "2b", 0, 0.5, 0.7557]], "relaxed_in": "r²SCAN", "before_relaxation": {"source": "a calculated one, made by putting other elements into a structure from the Materials Project or the Crystallography Open Database and relaxing it with the learned potential PET-OMat", "space_group": "Imm2", "cell": {"a": 3.647, "b": 14.238, "c": 8.693}, "sites": [["Sc", "2a", 0, 0, 0], ["Sc", "4d", 0, 0.1228, 0.415], ["Sc", "4d", 0, 0.3192, 0.6282], ["Sc", "4d", 0, 0.3603, 0.258], ["Rh", "4d", 0, 0.2375, 0.9305], ["Se", "2a", 0, 0, 0.6634], ["Se", "2b", 0, 0.5, 0.7569]]}}, "values": {"formation_energy_eV_per_atom": -1.088, "energy_above_hull_meV_per_atom": 0, "cohesive_energy_eV_per_atom": 5.1, "band_gap_eV": 0.0, "states_at_fermi_level_per_eV_per_atom": 0.66, "unenhanced_sommerfeld_coefficient_mJ_per_K2_per_mol_of_atoms": 1.54, "density_g_per_cm3": 5.06, "volume_Å3_per_atom": 20.25, "magnetic_order": "none", "dimensions_of_bonding": 3, "is_polar": true, "nearest_neighbours_Å": {"Sc–Rh": 2.6, "Sc–Se": 2.77}, "neighbours": {"Sc1": "3 Se (2 at 2.87 and 1 at 2.95 Å), 10 Sc (4 at 3.33, 4 at 3.42 and 2 at 3.66 Å) and 2 Rh at 3.41 Å", "Sc2": "2 Rh at 2.68 Å, 3 Se (1 at 2.77 and 2 at 2.85 Å) and 9 Sc at 3.16 to 3.66 Å", "Sc3": "3 Rh (2 at 2.60 and 1 at 2.88 Å), 1 Se at 2.80 Å and 10 Sc at 3.16 to 3.66 Å", "Sc4": "3 Rh (2 at 2.77 and 1 at 3.27 Å), 2 Se at 2.81 Å and 10 Sc at 3.26 to 3.66 Å", "Rh": "9 Sc (7 at 2.60 to 2.88 and 2 at 3.27 to 3.41 Å)", "Se1": "7 Sc (2 at 2.77, 4 at 2.81 and 1 at 2.95 Å)", "Se2": "8 Sc (2 at 2.80, 4 at 2.85 and 2 at 2.87 Å)"}, "shortest_distances_of_other_pairs_Å": {"Rh–Rh": 3.66}, "lowest_mixture_of_other_formulas": [{"formula": "Sc11Rh4", "space_group": "Fm-3m", "share_of_atoms": 0.584, "formation_energy_eV_per_atom": -0.601, "structure_is_by_analogy": true}, {"formula": "ScSe", "space_group": "P6_3/mmc", "share_of_atoms": 0.364, "formation_energy_eV_per_atom": -1.836, "structure_is_by_analogy": true}, {"formula": "ScRh", "space_group": "Pm-3m", "share_of_atoms": 0.052, "formation_energy_eV_per_atom": -1.075, "structure_is_from": "the Materials Project"}], "energy_above_that_mixture_meV_per_atom": -14}, "notes_on_the_results": {"notes": ["Through its 1 to 3 Se, each Sc shares a face with 0 to 1 Sc, edges with 0 to 2 Sc, and corners with 7 to 16 Sc (Sc–Se–Sc 68 to 145°). That count leaves out Rh.", "The ScSe in the mixture lies 33 meV per atom below a measured form, which is in space group Fm-3m (COD 1537916).", "The relaxed crystal is itself among the listed phases, one built by analogy with a form of Sc₇Rh₂Te₂.", "No lower state came from starting with parallel spins."]}, "run_times": {"relaxation_and_ground_state": ["The learned potential PET-MAD, first guess at the structure, which DFT may not use (11 atoms): 12 s on 4 vCPUs (Intel Xeon).", "r²SCAN single point, 5 runs (11 atoms): from 17 s (160 k-points, light settings) to 42 s (160 k-points, spin-polarised, light settings) on 4 vCPUs (AMD EPYC), summing to 2.8 min.", "r²SCAN relaxation (11 atoms, 216 k-points, 6 steps): 22 s on 16 vCPUs (AMD EPYC).", "r²SCAN single point with band energies (11 atoms, 216 k-points, bands at 205 k-points): 23 s on 16 vCPUs (AMD EPYC).", "Together these used 24 vCPU-minutes."]}}